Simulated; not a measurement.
{"film": "amorphous Hf₂Si₂O₅N₂", "gas": "O₂", "method": "Plane-wave PAW DFT in VASP 6.6.1, at Γ, in fixed periodic cells with one neutral molecule or atom of the gas. The learned potential PET-MAD-S 1.6, with D3, proposed the sites and paths, and chose the optimiser's steps. It knows no spin, so it was shown N₂ in place of O₂. The search can therefore miss places where O₂ takes an electron from the film or reacts with it. Any structure here was then relaxed on r²SCAN+rVV10's own forces, with a cutoff of 400 eV and VASP's standard PAW datasets for most non-metals. Those settings also gave the vibrations, and leave multiple bonds such as N₂'s about 1% too long. Energies are single points at those structures, with more accurate datasets and a cutoff of 600 eV, in r²SCAN+rVV10, rev-vdW-DF2, PBE0-D3(BJ) and r²SCAN. The last lacks long-range dispersion, and any of them may prefer another site or path than the first's. O₂ is held in its triplet. Energies have no zero-point or thermal term, unless they say so.", "cells": "The film is modelled by 6 periodic cells, with no surface, which were chosen from 12 for a low energy, a wide gap and few dangling bonds. First the learned potential PET-MAD-S 1.6 quenched them from the melt at a median of about 70 K/ps, with springs to keep hot anions from pairing. r²SCAN, in an earlier build of our DFT code, then aged each by keeping whichever of over 100 local disturbances lowered it, and r²SCAN+rVV10 relaxed it to zero stress. This case tried 5 of them, with their atoms relaxed again in VASP.", "check_against_measurements": "This case has no verdict of its own. r²SCAN+rVV10's medians, with zero-point energy, were compared with measurements by marks that were set beforehand. Plain, melt-quenched amorphous SiO₂ passes, against silica glass. For He, Ne, H₂, O₂, Ar and N₂ the barriers to diffusion are off by 0.11 eV (14%) on average, and the permeabilities, at 200 to 1,000 °C, by a factor of 5. With Kr too, the permeabilities' activation energies are off by 0.16 eV (19%). Ar's barriers are too high, and O₂'s and N₂'s too low. SiO₂ of ordinary density that was built by bond switching is too open: its permeabilities are about 30 times too high, and their activation energies just miss their mark of 25%. A looser set of four barriers to diffusion, whose real films may differ from these cells, is off by 44%, and misses its mark of 35%. He's in amorphous ZrSiO₄ is within 1%, and water's is too low by under 10% in SiO₂ and by about a quarter in porous SiCOH, but H₂'s in hydrogenated carbon is six times too high. Against membranes that probably have pores or defects, with no mark, the activation energies of He and H₂ in SiC:H are six to eight times too high, and in the most methylated SiCOH, He's is about 20% too high and CO₂'s a third of the measured one. So a deposited film may pass a gas far more easily than these cells do.", "known_errors": "These are of the barrier to permeation in r²SCAN+rVV10, with percentages of the values' mean size. A case's cells scatter by 0.42 eV (37%) on average, as a standard deviation, so a median of five is itself rough. In cells of 22 films, nearly all of light elements, eight k-points or single points in a second code (our DFT code) each moved it by under 0.01 eV (under 1%) on average. Relaxing at the final settings moved it by 0.02 eV (1%), mostly through one cell that fell by a fifth. In the learned potential, eight copies of the cell with one molecule lowered it by 0.04 eV (3%) on average, and by up to 0.12 eV, in the 20 that converged. A harder search from another seed gave the same value, to 0.03 eV, in 24 of 28 cells, a lower one in two, a higher one in one, and no path in one. ", "film_alone": {"atoms_in_a_cell": {"Hf": 20, "N": 20, "O": 50, "Si": 20}, "density_g_per_cm3": 6.2, "median_gap_at_Γ_eV": {"r²SCAN+rVV10": 3.24, "rev-vdW-DF2": 2.83, "PBE0-D3(BJ)": 5.04, "r²SCAN": 3.29}}, "definitions": "A cell's path is the lowest that was found on which the gas can go on without end, in any one direction, through the periodic film. A window is a narrow place between two voids, and a top is a maximum of the energy along a path. The barrier to permeation is the highest top's energy minus the free gas's, and is negative where the whole path lies below that. The barrier to diffusion is that top's energy minus the cell's lowest site's, for a gas that has come to equilibrium among the sites. The gas has to stay whole, with no new covalent bond, though it may bind to a metal's ion, and H₂O, NH₃, HF and H₂ to any cation. Nothing here includes pinholes, cracks, grain boundaries, pores wider than a cell or transport after a reaction, any of which can carry far more in a real film. The potential searched the windows, dropping any hop in which the gas reacts, and it alone shows that a path joins up. DFT converged those of its tops that could be the highest, and their rivals, and then relaxed to both sides of the highest. A ring is a loop of the film's bonds at that top. The gas is followed in straight lines from the top to the minima on both sides, and may cross the smallest ring well before or after the top, which counts only if that ring is still whole. A larger ring is also named if one was found around the gas at the top. A top's lowest vibration is taken for the one along the path, and is left out. The gas's vibrations are harmonic, with the film held. One whose force constant is negative or under 0.05 eV/Å² is listed as soft, and is raised to that wherever it's used. The film's strain energy is that of its atoms as they stand, with the gas taken away, minus the relaxed film's. Two of the film's atoms count as bonded up to 0.33 Å beyond their covalent radii's sum, but not a metal to a metal, Si or Ge, nor two cations that only share an edge. A bond is listed as broken or made only if their distance also changes by more than 0.5 Å.", "cells_with_a_value": 4, "doubts": ["Some of these results are doubtful; see the notes after them."], "median_barrier_to_permeation_eV": {"r²SCAN+rVV10": 2.32, "rev-vdW-DF2": 2.29, "PBE0-D3(BJ)": 2.83, "r²SCAN": 2.68}, "methods_with_dispersion_agree_on_that": {"on_the_sign": true, "spread_eV": 0.54, "as_a_percent_of_r²SCAN+rVV10's": 23}, "median_barrier_to_diffusion_eV": {"r²SCAN+rVV10": 2.54, "rev-vdW-DF2": 2.43, "PBE0-D3(BJ)": 2.48, "r²SCAN": 2.57}, "r²SCAN+rVV10's_medians_with_the_gas's_zero-point_energy_eV": {"permeation": 2.38, "diffusion": 2.56}, "rough_permeability": {"about": "By transition-state theory at each cell's highest top alone: (kT/h) × (q_top/q_gas) × exp(−E/kT) × L²/(3V) ÷ RT. E is the barrier to permeation with no zero-point energy, L the path's repeat and V the cell's volume. q_top is the partition function of the gas's vibrations there, less the lowest, and q_gas the free ideal gas's in a unit volume, both from the bottoms of their wells. Every method takes r²SCAN+rVV10's vibrations. For a dilute gas, the flux through a film is this times the difference in pressure, divided by the thickness. It leaves out other paths and tops, tunnelling, the film's own motion and any change in the film on heating. It's therefore uncertain by a power of ten at best, and by many where the barrier is high, the film is cold or the cells differ.", "median_log10_of_mol_per_m_s_Pa": {"25 °C": {"r²SCAN+rVV10": -56.0, "rev-vdW-DF2": -55.4, "PBE0-D3(BJ)": -64.6, "r²SCAN": -62.0}, "200 °C": {"r²SCAN+rVV10": -41.2, "rev-vdW-DF2": -40.8, "PBE0-D3(BJ)": -46.6, "r²SCAN": -45.0}, "400 °C": {"r²SCAN+rVV10": -33.6, "rev-vdW-DF2": -33.4, "PBE0-D3(BJ)": -37.4, "r²SCAN": -36.3}, "900 °C": {"r²SCAN+rVV10": -25.9, "rev-vdW-DF2": -25.7, "PBE0-D3(BJ)": -27.9, "r²SCAN": -27.4}}, "r²SCAN+rVV10's_in_each_cell": {"25 °C": [-55.0, -47.0, -56.9, -61.0], "200 °C": [-40.6, -35.4, -41.7, -44.2], "400 °C": [-33.3, -29.5, -34.0, -35.7], "900 °C": [-25.7, -23.4, -26.0, -26.9]}}, "by_cell": {"cell 2": {"search": "The potential tried 73 windows and relaxed 71 hops among 43 sites, in 58,243 force calls. The path repeats after 11.5 Å. DFT was run at 1 of its 9 tops, and at 4 of rival paths. It found a dip beside the highest, and so searched on beyond that.", "highest_top": {"energy_above_the_free_gas_eV": {"r²SCAN+rVV10": 2.26, "rev-vdW-DF2": 2.16, "PBE0-D3(BJ)": 2.96, "r²SCAN": 2.64}, "r²SCAN+rVV10": {"it_is": "the highest of a few structures that were relaxed across the path, as no saddle converged near the proposed one", "zero-point_energy_above_the_free_gas's_eV": 0.05, "gas's_wavenumbers_per_cm": [210, 360, 410, 420, 1120], "gas's_bonds_Å": [1.351], "nearest_contacts_Å": "O···Hf 2.16, O···O 2.40, O···Hf 2.47, O···O 2.50, O···O 2.57, O···O 2.60", "gas's_Bader_charge": -0.76, "gas's_share_of_its_free_spin": 0.46, "from_its_centre_to_the_untouched_film's_nearest_atom_Å": 1.23, "film's_largest_move_Å": "O 1.53", "film's_strain_energy_eV": 4.4, "film's_bonds_changed": {"broken": {"Hf–O": 4}, "made": {"Hf–O": 3}}, "gas's_atoms_from_its_centre_Å": "O 0.55 -0.01 0.40; O -0.55 0.01 -0.40", "film's_atoms_within_4_Å_of_that_centre": "Hf 0.01 -2.06 -0.11; O 1.31 -1.21 -1.66; O 1.28 2.13 -0.80; O -1.06 -1.61 1.89; O 0.20 0.69 2.67; O -1.71 2.10 0.62; Hf 3.01 -0.02 0.15; Si -1.06 -0.34 2.92; Hf -0.38 3.27 -0.26; Si 1.09 2.02 2.53; O 2.48 1.65 1.70; O -0.98 2.65 -2.07; N -1.70 -3.14 -0.13; Hf 2.13 0.15 -2.94; O -2.38 0.59 2.71; O -0.80 -2.55 -2.65; Si -2.86 1.79 1.69; O 0.45 3.34 1.79; N 0.90 -3.52 1.36; O 3.54 0.59 -1.60; O 0.82 -3.64 -1.30"}}, "barrier_to_diffusion_eV": {"r²SCAN+rVV10": 2.79, "rev-vdW-DF2": 2.64, "PBE0-D3(BJ)": 2.87, "r²SCAN": 2.83}}, "cell 3": {"search": "The potential tried 71 windows and relaxed 26 hops among 27 sites, in 20,576 force calls. The path repeats after 11.2 Å. DFT was run at 2 of its 7 tops, and at 0 of rival paths.", "highest_top": {"energy_above_the_free_gas_eV": {"r²SCAN+rVV10": 1.79, "rev-vdW-DF2": 1.92, "PBE0-D3(BJ)": 1.97, "r²SCAN": 2.11}, "r²SCAN+rVV10": {"it_is": "a converged saddle", "zero-point_energy_above_the_free_gas's_eV": 0.06, "gas's_wavenumbers_per_cm": [160, 290, 320, 330, 1560], "gas's_bonds_Å": [1.228], "nearest_contacts_Å": "O···O 2.30, O···O 2.32, O···N 2.40, O···O 2.53, O···Si 2.61, O···N 2.61", "gas's_Bader_charge": -0.14, "gas's_share_of_its_free_spin": 0.93, "from_its_centre_to_the_untouched_film's_nearest_atom_Å": 2.14, "film's_largest_move_Å": "N 0.28", "film's_strain_energy_eV": 0.47, "film's_bonds_changed": "none", "gas's_atoms_from_its_centre_Å": "O -0.55 -0.14 0.23; O 0.55 0.14 -0.23", "film's_atoms_within_4_Å_of_that_centre": "N -0.43 2.26 -0.72; O 0.30 -0.70 -2.36; O 2.08 -0.81 1.25; N 0.12 -2.66 0.16; N 0.81 1.69 1.97; Si 0.29 2.73 0.78; Si 1.71 0.34 2.40; Si 1.59 -2.34 1.01; O -2.68 0.49 -1.30; O -1.57 -1.51 2.09; Si -1.50 -2.49 0.85; Hf -0.59 -2.36 -1.83; Si -2.18 1.97 -0.81; N -2.50 -2.20 -0.52; Si 0.57 2.62 -2.08; Si -3.10 -1.03 -1.62; O 0.81 -0.27 3.62; Si 0.64 0.09 -3.72; O -0.95 3.42 1.50; O -3.19 2.26 0.44; N 0.17 1.76 -3.51; O -2.19 -1.49 -2.91; O 1.28 -2.68 2.63; O 2.21 2.53 -2.13"}}, "barrier_to_diffusion_eV": {"r²SCAN+rVV10": 1.78, "rev-vdW-DF2": 1.73, "PBE0-D3(BJ)": 1.77, "r²SCAN": 1.79}, "the_step_across_that_top_in_r²SCAN+rVV10": {"gas's_move_Å": 3.7, "film's_largest_move_Å": 0.5, "smallest_ring_found_that_the_gas_passes_through": "Si₆N₄O₂", "top_above_the_minima_on_its_two_sides,_at_the_relaxations'_settings_eV": [0.64, 1.04]}}, "cell 4": {"search": "The potential tried 72 windows and relaxed 39 hops among 33 sites, in 29,690 force calls. The path repeats after 11.1 Å. DFT was run at 1 of its 7 tops, and at 2 of rival paths.", "highest_top": {"energy_above_the_free_gas_eV": {"r²SCAN+rVV10": 2.37, "rev-vdW-DF2": 2.41, "PBE0-D3(BJ)": 2.7, "r²SCAN": 2.72}, "r²SCAN+rVV10": {"it_is": "a converged saddle", "zero-point_energy_above_the_free_gas's_eV": 0.06, "gas's_wavenumbers_per_cm": [220, 230, 340, 370, 1490], "gas's_bonds_Å": [1.237], "nearest_contacts_Å": "O···O 2.32, O···O 2.37, O···N 2.43, O···O 2.43, O···O 2.53, O···Si 2.69", "gas's_Bader_charge": -0.19, "gas's_share_of_its_free_spin": 0.91, "from_its_centre_to_the_untouched_film's_nearest_atom_Å": 1.84, "film's_largest_move_Å": "O 0.61", "film's_strain_energy_eV": 1.11, "film's_bonds_changed": "none", "gas's_atoms_from_its_centre_Å": "O 0.17 0.52 0.28; O -0.17 -0.52 -0.28", "film's_atoms_within_4_Å_of_that_centre": "O 1.52 0.15 -1.80; O -0.62 1.77 -1.51; O -2.47 0.20 0.48; O 1.59 -1.38 1.59; N -0.20 0.18 2.66; Si 0.06 -1.48 2.23; Si 0.34 1.00 -2.54; O -0.90 -2.33 1.18; N 2.87 0.73 0.76; Si 2.96 -1.00 0.74; Hf -2.36 2.03 -0.86; Hf 1.80 1.04 2.54; Si 2.24 -1.22 -2.22; Hf -2.26 0.66 2.59; N -0.57 -0.04 -3.47; Si -3.48 -0.56 -0.51; O -2.94 -2.13 -0.64; N 3.18 -1.73 -0.82; O 2.30 2.90 -0.80; Si -2.21 -3.03 0.56; O -2.76 2.39 1.16; N -3.45 0.36 -1.99"}}, "barrier_to_diffusion_eV": {"r²SCAN+rVV10": 2.37, "rev-vdW-DF2": 2.32, "PBE0-D3(BJ)": 2.1, "r²SCAN": 2.39}, "the_step_across_that_top_in_r²SCAN+rVV10": {"gas's_move_Å": 4.0, "film's_largest_move_Å": 0.5, "smallest_ring_found_that_the_gas_passes_through": "Hf₂Si₄N₂O₄", "top_above_the_minima_on_its_two_sides,_at_the_relaxations'_settings_eV": [1.99, 0.85]}}, "cell 5": {"search": "The potential tried 72 windows and relaxed 43 hops among 29 sites, in 36,357 force calls. The path repeats after 11.6 Å. DFT was run at 2 of its 5 tops, and at 3 of rival paths. It found a dip beside the highest, and so searched on beyond that.", "highest_top": {"energy_above_the_free_gas_eV": {"r²SCAN+rVV10": 2.63, "rev-vdW-DF2": 2.61, "PBE0-D3(BJ)": 2.97, "r²SCAN": 2.97}, "r²SCAN+rVV10": {"it_is": "the highest of a few structures that were relaxed across the path, as no saddle converged near the proposed one", "zero-point_energy_above_the_free_gas's_eV": 0.06, "gas's_wavenumbers_per_cm": [150, 220, 350, 360, 1520], "gas's_bonds_Å": [1.231], "nearest_contacts_Å": "O···O 2.32, O···N 2.34, O···O 2.41, O···O 2.50, O···Si 2.54, O···Hf 2.66", "gas's_Bader_charge": -0.17, "gas's_share_of_its_free_spin": 0.91, "from_its_centre_to_the_untouched_film's_nearest_atom_Å": 1.77, "film's_largest_move_Å": "N 0.66", "film's_strain_energy_eV": 1.38, "film's_bonds_changed": {"made": {"Hf–O": 1}}, "gas's_atoms_from_its_centre_Å": "O 0.51 0.19 -0.29; O -0.51 -0.19 0.29", "film's_atoms_within_4_Å_of_that_centre": "O 0.35 -1.89 -1.32; N -0.30 1.66 1.71; O -1.23 0.16 -2.08; Si -1.10 -1.45 -1.84; O 2.34 0.98 1.06; Si 1.28 2.17 1.43; O -1.17 2.58 -0.73; Hf -2.26 1.75 0.79; O -2.26 -1.88 -0.81; N -0.67 -1.07 2.87; Si -0.68 0.66 3.02; O -3.10 -0.07 1.17; Hf -2.34 -2.13 1.16; N 2.26 -2.25 1.24; Hf 1.17 -3.21 -0.16; O 1.23 3.24 0.17; Si -0.74 1.31 -3.15; Si 0.30 3.34 -1.23; O -0.62 -3.41 0.86; N 0.55 2.39 -2.69"}}, "barrier_to_diffusion_eV": {"r²SCAN+rVV10": 2.71, "rev-vdW-DF2": 2.55, "PBE0-D3(BJ)": 2.9, "r²SCAN": 2.76}}}, "notes_on_the_results": {"doubts": ["The gas broke up or bonded to the film in r²SCAN+rVV10's runs at 15 of 42 sites and tops. Those runs are left out. Many starts force it into tight places, so that share isn't a likelihood. Such a reaction could hold it more tightly, or carry it through in another form. A path also has to go round any hop in which it reacts, which can make the barrier far higher.", "There is no value in cell 1. r²SCAN+rVV10 was run at 16 of the proposed tops, which left no path whose highest top it had converged. The gas reacted at 8.", "A cell with no path may be one of the higher ones, which would leave the medians too low.", "The relaxations from the two sides of cell 2's highest top ended in about the same place, so DFT hasn't shown what it joins.", "At cell 2's highest top, the gas has taken 0.8 of an electron, so it's partly an ion, which semilocal functionals tend to favour.", "At cell 2's highest top, some of the gas's spin has passed to the film.", "At cell 2's lowest site, the gas has taken 0.6 of an electron, so it's partly an ion, which semilocal functionals tend to favour.", "At cell 2's lowest site, some of the gas's spin has passed to the film.", "At cell 4's lowest site, the gas has taken 0.9 of an electron, so it's partly an ion, which semilocal functionals tend to favour.", "At cell 4's lowest site, some of the gas's spin has passed to the film.", "The relaxations from the two sides of cell 5's highest top ended in about the same place, so DFT hasn't shown what it joins."]}, "run_times": ["r²SCAN+rVV10 relaxation and vibrations of the free gas, in VASP (2 atoms): 442 s on 16 vCPUs (AMD EPYC).", "single points in r²SCAN+rVV10, then rev-vdW-DF2, then r²SCAN, then PBE0-D3(BJ), in VASP, 15 runs (2 to 112 atoms): 340 to 6,644 s each on 16 vCPUs (AMD EPYC, Intel Xeon).", "r²SCAN+rVV10 relaxation of the film alone, in VASP, 9 runs (110 atoms): 228 to 2,187 s each on 16 vCPUs (AMD EPYC, Intel Xeon).", "the search for sites and paths with the learned potential PET-MAD-S 1.6, 5 runs (112 atoms): 3,377 to 8,695 s each on 16 vCPUs (AMD EPYC).", "r²SCAN+rVV10 relaxation of the gas at a site, in VASP, 11 runs (112 atoms): 464 to 1,604 s each on 16 vCPUs (AMD EPYC, Intel Xeon).", "r²SCAN+rVV10 search for the saddle at a top, in VASP, 33 runs (112 atoms): 838 to 17,996 s each on 16 vCPUs (AMD EPYC, Intel Xeon).", "single points in r²SCAN+rVV10, in VASP, 9 runs (110 atoms): 290 to 621 s each on 16 vCPUs (AMD EPYC, Intel Xeon).", "r²SCAN+rVV10 vibrations of the gas in the held film, in VASP, 9 runs (112 atoms): 1,223 to 3,899 s each on 16 vCPUs (AMD EPYC, Intel Xeon).", "r²SCAN+rVV10 relaxations from both sides of the highest top, in VASP, 6 runs (112 atoms): 3,249 to 7,358 s each on 16 vCPUs (AMD EPYC, Intel Xeon)."]}